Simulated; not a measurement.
{"formula": "BaSi7P10", "space_group": "P1", "property": "point defect", "of": {"defect": "interstitial P"}, "method": {"name": "HSE06 supercell at one k-point, with the atoms held where r²SCAN left them after a search in PBEsol, and corrected for its size", "program": "VASP 6.6.1, with our DFT code for the band gap and the permittivities, and pydefect 0.10.1 for the correction", "known_error": "This sort of defect wasn't checked systematically, but donors' levels deeper than 0.1 eV were 0.3 eV from measured ones on average, and anion vacancies' 0.5 eV."}, "notes": ["Charges from +3 to −3 were calculated, in a supercell of 54 atoms whose images lie 9.6 Å apart. There, at one mean-value k-point, away from Γ, VASP relaxed 25 defect structures with PBEsol, and then, with r²SCAN, the best at each charge that the defect held. A relaxation stops, often at its first step in the second functional, once it is predicted to gain under 4 meV more in the first or 8 meV in the second, and that gain is counted. One that runs out of steps may have up to 50 meV left. The size correction (after Kumagai and Oba) uses a static permittivity of 13.2 to 14.4 by axis.", "VASP then ran HSE06 on six of the defect's structures and on the perfect cell, with the atoms held. Those are the states that were stable in r²SCAN or might become so, and the hybrid hasn't tested any other charge. The valence-band top is the perfect cell's highest level, moved by r²SCAN's step from its k-point to the true top, and the gap of 1.4 eV is HSE06's by our DFT code.", "The search stops at a charge of +3, though the defect has more electrons to lose. So a level may be missing where the Fermi level is low.", "Only its likeliest places were calculated, so a lower one may have been missed. Only the nearest neighbours are listed, so longer bonds may be left out.", "A shallow level's depth isn't the hybrid's own, since the model takes its mass and permittivity from the study in r²SCAN."], "structure": {"cell": {"a": 6.218, "b": 8.157, "c": 8.203, "alpha": 106.8, "beta": 98.75, "gamma": 105.32}, "sites": [["Ba", "1a", -0.002, 0.0011, 0.0004], ["Si", "1a", 0.0407, 0.825, 0.4482], ["Si", "1a", 0.2354, 0.586, 0.0878], ["Si", "1a", 0.4145, 0.2986, 0.7394], ["Si", "1a", 0.4861, 0.6427, 0.5236], ["Si", "1a", 0.5692, 0.0114, 0.3634], ["Si", "1a", 0.6651, 0.3833, 0.1722], ["Si", "1a", 0.9463, 0.4645, 0.6196], ["P", "1a", 0.1008, 0.3566, 0.8182], ["P", "1a", 0.2087, 0.7265, 0.6459], ["P", "1a", 0.2784, 0.092, 0.4575], ["P", "1a", 0.3527, 0.4327, 0.2535], ["P", "1a", 0.4493, 0.8453, 0.0837], ["P", "1a", 0.5436, 0.1678, 0.9136], ["P", "1a", 0.6659, 0.554, 0.7262], ["P", "1a", 0.7554, 0.9069, 0.5576], ["P", "1a", 0.8352, 0.255, 0.3486], ["P", "1a", 0.9178, 0.6393, 0.1659]], "relaxed_in": "r²SCAN", "starting_structure": "a calculated one from the Open Quantum Materials Database"}, "values": {"host_band_gap_eV": 1.38, "stable_charges": [3, 1, 0], "further_charges_may_be_stable": true, "transition_levels": [{"charges": "+3/+1", "above_valence_band_eV": 0.67, "below_conduction_band_eV": 0.71}, {"charges": "+1/0", "above_valence_band_eV": 1.35, "below_conduction_band_eV": 0.03, "kind": "shallow donor"}]}, "ground_state": {"method": "r²SCAN", "program": "our DFT code", "energy_above_hull_meV_per_atom": 0, "magnetic_order": "none"}, "notes_on_the_results": {"notes": ["As the Fermi level rises through the gap, the defect's charge goes from +3 to +1, then 0. (+3/+1) lies 0.67 eV above the valence-band top and 0.71 eV below the conduction-band bottom. It takes more than one electron at once, but there the charge +2 lies 0.01 eV higher, so near that a negative U isn't shown. (+1/0) is shallow: no deeper state of its electron was found, and a hydrogen-like model with a calculated band mass of 0.38 free-electron masses binds it by roughly 0.027 eV. No negative state was found to be stable in the gap (though the crossing (+1/−1) lies only 0.08 eV inside the conduction band).", "Counting from the valence-band top, the study from r²SCAN's energies, in the same gap, has (+3/+2) at 0.61 eV; (+2/+1) at 0.78 eV; (+1/0) shallow, about 0.027 eV from the conduction-band bottom by a hydrogen-like model.", "At a charge of +1, it has 2 P at 2.16 Å. At a charge of +3, it has 3 P at 2.24 Å.", "These further numbers aren't settled. Another state at a charge of 0 isn't counted, since some of the charge is in a band. If it is counted, then by HSE06's own states, at +3, +2, +1, 0 and −1, (+1/0) lies 0.01 eV below the conduction-band bottom. The energy of so spread an electron depends on the cell. At its one k-point, the perfect crystal's lowest empty level lies 0.37 eV above the conduction-band bottom, and the electron gains up to 0.12 eV by exchange with itself.", "The remaining notes are on the crystal's structure and ground state.", "At its size, the gap in r²SCAN is typically 20 to 40% too narrow, by our tests, and can be under half the real one."]}, "run_times": {"this_property": ["Our DFT code, r²SCAN single point (18 atoms, 36 k-points): 16 s on 4 vCPUs (AMD EPYC).", "Our DFT code, HSE06 single point with band energies (18 atoms, 45 k-points, bands at 5 k-points): 11 min on 32 vCPUs (AMD EPYC).", "Our DFT code, r²SCAN single point with band energies (18 atoms, 60 k-points, bands at 4 k-points): 9 s on 16 vCPUs (AMD EPYC).", "Our DFT code, r²SCAN DFPT Γ-point phonons, permittivity and Born charges with their ground state (18 atoms, 80 k-points, further k-points of its own for the field's response): 3.5 min on 16 vCPUs (AMD EPYC).", "pydefect, finite-size charge corrections, 33 runs: 2 to 4 s each on 4 vCPUs, summing to 77 s.", "Its runs, timed or not, include those on the perfect crystal, and the semilocal search for the defect's structures."]}}